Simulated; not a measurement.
{"formula": "K3Ba2PaS6", "space_group": "C2/m", "property": "band gap", "method": {"name": "HSE06, without phonons or spin–orbit coupling, but for the values that name the coupling", "program": "dft", "known_error": "In our three tests on gaps that end in an empty f level, HSE06 without spin–orbit coupling lay 0 to 1.1 eV above the measured optical gap."}, "notes": ["The change that spin–orbit coupling makes to the gap is from HSE06 made self-consistent with it.", "Coordinates of k are in the reciprocal axes of the conventional cell.", "The remaining notes are on the crystal's structure and ground state.", "Few compounds of Pa have been made, so a missing competing phase is likelier than usual."], "structure": {"cell": {"a": 7.627, "b": 13.18, "c": 7.63, "beta": 109.78}, "sites": [["K", "2a", 0, 0, 0], ["K", "4g", 0, 0.3304, 0], ["Ba", "4h", 0, 0.1663, 0.5], ["Pa", "2d", 0, 0.5, 0.5], ["S", "4i", 0.2839, 0, 0.7114], ["S", "8j", 0.2166, 0.3551, 0.7148]], "relaxed_in": "r²SCAN+rVV10", "starting_structure": "a calculated one from the Alexandria database"}, "values": {"band_gap_eV": 3.34, "gap_type": "direct", "valence_top_at": "zone-boundary point k = (0, 1, 0.5)", "conduction_bottom_at": "zone-boundary point k = (0, 1, 0.5)", "least_direct_gap_eV": 3.34, "band_gap_with_spin_orbit_eV": 3.25, "least_direct_gap_with_spin_orbit_eV": 3.25}, "ground_state": {"method": "r²SCAN+rVV10", "program": "dft", "energy_above_hull_meV_per_atom": 0, "band_gap_eV": 2.3, "band_gap_with_spin_orbit_eV": 2.18, "magnetic_order": "none"}, "notes_on_the_results": {"notes": ["The valence bands are as high at the zone-boundary point k = (0.5, 0.5, −0.5), to within 0.01 eV."]}, "run_times": {"this_property": ["HSE06 single point with band energies, 2 runs (12 atoms): 72 s (18 k-points, bands at 2 k-points) and 1.7 min (3×3×3 k-mesh, bands at 6 k-points) on 16 vCPUs (Intel Xeon).", "HSE06+SOC single point with band energies (12 atoms, 18 k-points, bands at 2 k-points): 9.3 min on 16 vCPUs (Intel Xeon).", "Together these used 3.3 vCPU-hours."]}}